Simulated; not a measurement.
{"formula": "Ba3Zn5In2O11", "space_group": "F-43m", "property": "Seebeck coefficient against doping and temperature", "of": {"carriers": "holes"}, "method": {"name": "Boltzmann equation at a constant relaxation time, on r²SCAN's bands with spin–orbit coupling", "program": "The DFT code and BoltzTraP2 26.3.1", "known_error": "In our only tests with gaps over 1 eV in r²SCAN, on three oxides and TiCoSb, whose gaps reach 2.2 eV, it fell short of all 14 measured coefficients, typically by a third."}, "notes": ["BoltzTraP2 interpolated the bands from 35 k-points that symmetry leaves distinct, and misses further points near the edges by about 2 meV.", "Each mass is that of one parabolic band with as many holes and the same conductivity or Seebeck coefficient.", "While one sign of carrier conducts, the coefficient depends on how the relaxation time changes with energy, and not on its length. The second set of values has scattering in proportion to the density of states, which in doped crystals missed measurements by more, nearly always falling short, and sometimes had the wrong sign.", "Doping only moves the Fermi level in the static crystal's bands, which is crude at 10²¹ per cm³. Phonon drag and polarons are left out, and whether the crystal can be so doped or so heated isn't calculated.", "The remaining notes are on the crystal's structure and ground state.", "The gap of an oxide of Zn, Cd, In or tetravalent Sn in r²SCAN is often half the real one."], "caution": "Some of these results are doubtful; see the notes after them.", "values": {"net_doping_per_cm3": [1e+18, 1e+19, 1e+20, 1e+21], "seebeck_coefficient_microvolt_per_K": {"300 K": [760, 562, 363, 165], "600 K": [805, 607, 408, 208], "900 K": [833, 635, 436, 237]}, "seebeck_coefficient_with_scattering_by_density_of_states_microvolt_per_K": {"300 K": [743, 545, 351, 181], "600 K": [820, 621, 423, 226], "900 K": [840, 642, 443, 242]}, "conductivity_over_relaxation_time_1e18_per_ohm_m_s": {"300 K": [0.0055, 0.055, 0.54, 5.0], "600 K": [0.0044, 0.044, 0.44, 4.2], "900 K": [0.0039, 0.039, 0.39, 3.7]}, "fermi_level_below_the_valence_band_top_eV": {"300 K": [-0.17, -0.11, -0.05, 0.02], "600 K": [-0.39, -0.27, -0.15, -0.02], "900 K": [-0.61, -0.44, -0.26, -0.07]}, "conductivity_mass_in_electron_masses": {"300 K": [5.1, 5.1, 5.2, 5.6], "600 K": [6.4, 6.4, 6.4, 6.7], "900 K": [7.3, 7.3, 7.3, 7.6]}, "seebeck_mass_in_electron_masses": {"300 K": [7.9, 7.9, 7.8, 7.0], "600 K": [5.6, 5.6, 5.6, 5.2], "900 K": [4.6, 4.6, 4.6, 4.4]}, "highest_power_factor_over_relaxation_time_1e10_W_per_m_K2_s": {"300 K": 14, "600 K": 18, "900 K": 21}, "doping_at_that_power_factor_per_cm3": {"300 K": 8e+20, "600 K": 1e+21, "900 K": 1e+21}, "seebeck_coefficient_at_that_power_factor_microvolt_per_K": {"300 K": 185, "600 K": 208, "900 K": 237}, "gap_of_these_bands_eV": 2.28}, "structure": {"cell": {"a": 13.357}, "sites": [["Ba", "24f", 0.2061, 0, 0], ["Zn", "16e", 0.4169, 0.4169, 0.4169], ["Zn", "24g", 0.0818, 0.25, 0.25], ["In", "16e", 0.6651, 0.6651, 0.6651], ["O", "4a", 0, 0, 0], ["O", "4b", 0.5, 0.5, 0.5], ["O", "16e", 0.1584, 0.1584, 0.1584], ["O", "16e", 0.8315, 0.8315, 0.8315], ["O", "48h", 0.1656, 0.1656, 0.5024]], "relaxed_in": "r²SCAN", "starting_structure": "a measured one from the Crystallography Open Database"}, "ground_state": {"method": "r²SCAN", "program": "dft", "energy_above_hull_meV_per_atom": 0, "magnetic_order": "none"}, "notes_on_the_results": {"notes": ["The holes are so heavy that they may hop rather than move in bands, which the calculation assumes.", "The bands have a gap of 2.28 eV, against a gap of 2.29 eV without spin–orbit coupling.", "Within 0.3 eV of their top, the valence bands have maxima at Γ (one valley), at Γ (one valley, shared by 2 bands, 0.02 eV lower), at Γ (one valley, shared by 2 bands, 0.17 eV lower) and at X (3 valleys, 0.28 eV lower). Valleys with a barrier of under 15 meV between them count as one.", "The highest power factor is sought among the dopings of 10¹⁷ to 10²¹ per cm³ that give the coefficient the carriers' own sign, and leave the Fermi level within 0.5 eV of the gap. At 600 and 900 K it is still rising at one of those limits."]}, "run_times": {"this_property": ["r²SCAN+SOC single point with band energies, 3 runs (42 atoms, 16 k-points): from 28 s (bands at 10 k-points) to 3.5 min (bands at 41 k-points) on 16 vCPUs, summing to 4.8 min.", "BoltzTraP2, band interpolation and Boltzmann transport (42 atoms, 54 bands, 35 irreducible k-points): 6 s on 4 vCPUs (Intel Xeon).", "BoltzTraP2, band interpolation and search for valleys (42 atoms, 54 bands, 35 irreducible k-points): 2 s on 4 vCPUs (Intel Xeon).", "Together these used 77 vCPU-minutes."]}}